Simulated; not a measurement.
{"formula": "K2C4O2S2·2H2O", "space_group": "P2_1/c", "property": "relaxed structure and formation energy", "method": {"name": "r²SCAN+rVV10", "program": "dft", "known_error": "On molecular and organic crystals with hydrogen in our tests, none with a Hubbard U, it put 14 formation energies 0.1 eV per atom below their measured enthalpies, and made volumes 5% too small, on average. Its competing phases and elements may have used one too. Put on one zero, their energies agreed within 0.13 meV per atom in nine of ten, but about one magnetic run in fifty ended in another state."}, "notes": ["The hull is built from a list of measured and predicted phases of these elements, in the same method. Most of those were relaxed by a learned potential and then loosely by DFT, which in a few left the potential's cell as it was.", "The formation energy leaves out zero-point energy, which matters with so much hydrogen.", "A label such as H1 counts that element's sites, in the structure's order.", "The formation energy is relative to bcc K, H₂ molecules, graphite, O₂ molecules and orthorhombic S₈.", "Our list of phases has no other structure of this formula, so none was compared.", "The gap in r²SCAN+rVV10 is typically 20 to 30% too narrow, by our tests."], "structure": {"cell": {"a": 7.243, "b": 8.285, "c": 8.076, "beta": 112.66}, "sites": [["K", "4e", 0.1242, 0.1564, 0.2306], ["H", "4e", 0.1913, 0.5636, 0.0744], ["H", "4e", 0.2168, 0.7614, 0.6358], ["C", "4e", 0.3495, 0.0246, 0.9608], ["C", "4e", 0.4967, 0.0455, 0.8788], ["O", "4e", 0.1155, 0.6626, 0.0622], ["O", "4e", 0.1697, 0.056, 0.9157], ["S", "4e", 0.4953, 0.1161, 0.6847]], "relaxed_in": "r²SCAN+rVV10", "before_relaxation": {"source": "a calculated one from the Materials Cloud three-dimensional crystals database, as copied in the data set Massive Atomic Diversity", "space_group": "P2_1/c", "cell": {"a": 7.283, "b": 8.422, "c": 8.247, "beta": 112.3}, "sites": [["K", "4e", 0.1014, 0.1668, 0.2109], ["H", "4e", 0.2205, 0.58, 0.0922], ["H", "4e", 0.2407, 0.7467, 0.658], ["C", "4e", 0.3515, 0.0281, 0.9619], ["C", "4e", 0.4972, 0.0383, 0.8789], ["O", "4e", 0.14, 0.6755, 0.0868], ["O", "4e", 0.1733, 0.064, 0.9173], ["S", "4e", 0.4942, 0.0971, 0.6843]]}}, "values": {"formation_energy_eV_per_atom": -0.832, "energy_above_hull_meV_per_atom": 180, "cohesive_energy_eV_per_atom": 4.56, "band_gap_eV": 1.51, "gap_is_direct": true, "least_direct_gap_eV": 1.51, "density_g_per_cm3": 1.92, "volume_Å3_per_atom": 13.98, "magnetic_order": "none", "dimensions_of_bonding": 3, "is_polar": false, "nearest_neighbours_Å": {"H–O": 0.97, "C–O": 1.24, "C–C": 1.46, "C–S": 1.67, "K–O": 2.66}, "neighbours": {"K": "5 O at 2.66 to 2.84 Å and 3 S (2 at 3.42 and 1 at 3.63 Å)", "H1": "1 O at 0.97 Å, facing 1 S at 2.52 Å (O–H···S 157°)", "H2": "1 O at 0.98 Å, facing 1 S at 2.36 Å (O–H···S 169°)", "C1": "1 O at 1.24 Å and 2 C at 1.46 and 1.47 Å", "C2": "2 C at 1.46 and 1.47 Å (89° apart) and 1 S at 1.67 Å", "O1": "2 H at 0.97 and 0.98 Å (103° apart) and 2 K at 2.77 and 2.84 Å (K–O–K 101°)", "O2": "1 C at 1.24 Å and 3 K (1 at 2.66, 1 at 2.76 and 1 at 2.81 Å)", "S": "1 C at 1.67 Å and 3 K (2 at 3.42 and 1 at 3.63 Å)"}, "shortest_distances_of_other_pairs_Å": {"K–C": 3.28}, "lowest_mixture_of_other_formulas": [{"formula": "H2O", "space_group": "R-3", "share_of_atoms": 0.328, "formation_energy_eV_per_atom": -1.067, "structure_is_from": "the Materials Project"}, {"formula": "C", "share_of_atoms": 0.25}, {"formula": "K2SO4", "space_group": "Pnma", "share_of_atoms": 0.246, "formation_energy_eV_per_atom": -2.098, "structure_is_from": "the Materials Project"}, {"formula": "KSH", "space_group": "P2_1/m", "share_of_atoms": 0.094, "formation_energy_eV_per_atom": -0.92, "structure_is_from": "the Materials Project"}, {"formula": "K2S5", "space_group": "P2_12_12_1", "share_of_atoms": 0.082, "formation_energy_eV_per_atom": -0.723, "structure_is_from": "the Materials Project"}], "energy_above_that_mixture_meV_per_atom": 180}, "notes_on_the_results": {"notes": ["DFT reaches this structure both by itself and after a learned potential has taken the relaxation's first steps. No distortion of lower symmetry was looked for, except any that an order of spins or orbitals brings, so the crystal may be unstable against one.", "No moments survive from a start with parallel spins.", "The band gap is direct, at the zone-boundary point k = (0.5, 0, 0). Here k is in the reciprocal axes of the conventional cell."]}, "run_times": {"relaxation_and_ground_state": ["The learned potential PET-MAD, first guess at the structure, which DFT may not use (32 atoms): 19 s on 4 vCPUs (AMD EPYC).", "r²SCAN+rVV10 single point, 3 runs (32 atoms): from 11 s (3×3×3 k-mesh, spin-polarised) to 16 s (90 k-points) on 16 vCPUs (AMD EPYC), summing to 40 s.", "r²SCAN+rVV10 relaxation, 2 runs (32 atoms): 17 s (16 k-points, 8 steps) and 20 s (3×3×3 k-mesh, 10 steps) on 16 vCPUs (AMD EPYC).", "r²SCAN+rVV10 single point with band energies, 2 runs (32 atoms, 24 k-points): 9 s (bands at 31 k-points) and 18 s (bands at 74 k-points) on 16 vCPUs (AMD EPYC).", "Together these used 29 vCPU-minutes."]}}